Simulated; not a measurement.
{"formula": "V2MoAl", "space_group": "Ama2", "property": "magnetic moments under pressure", "method": {"name": "r²SCAN, from cells of slightly less and more volume with the shape and atoms relaxed, at 0 K", "program": "dft", "known_error": "In our tests of r²SCAN on three strongly magnetic metals, the net moment's fall with pressure was within 12% of the measured one in two of them, but three times too small in YFe₂, and in 29 crystals whose d ln m/d ln V was 1 or more, another meta-GGA found no magnetic order in half, and typically differed by a factor of two in the rest."}, "caution": "The crystal's structure or ground state is in some doubt; see the notes after the results.", "structure": {"cell": {"a": 4.842, "b": 6.796, "c": 6.888}, "sites": [["V", "4a", 0, 0, 0], ["V", "4b", 0.25, 0.1311, 0.3826], ["Mo", "4b", 0.25, 0.3719, 0.129], ["Al", "4b", 0.25, 0.2543, 0.7535]], "relaxed_in": "r²SCAN", "starting_structure": "a calculated one from the Open Quantum Materials Database"}, "values": {"log_moment_slope_with_log_volume": 3.25, "hydrostatic_bulk_modulus_GPa": 187}, "ground_state": {"method": "r²SCAN", "program": "dft", "energy_above_hull_meV_per_atom": 45, "magnetic_order": "ferromagnetic", "kind_of_order_is_decided_in_this_method": false}, "notes_on_the_results": {"notes": ["With 2% less and more volume (steps of 0.02 in ln V), and the shape and atoms relaxed, in the same magnetic order, the pressure changes by +3.91 and −3.57 GPa, which is a bulk modulus of 187 GPa. Each 1% of volume changes a by 0.34%, b by 0.29% and c by 0.37%.", "The integral of the spin density's size, which is 0.30 μB per atom, changes by −5.68% when squeezed and by +7.33% when stretched, so d ln m/d ln V is 3.25. The net moment changes by −0.017 and +0.021 μB per formula unit.", "The remaining notes are on the crystal's structure and ground state.", "The magnetic order is undecided, since the lowest states are too close to rank with confidence. DFT often gives a metal weak moments that the real one lacks, so this one's may not be real."]}, "run_times": {"this_property": ["r²SCAN relaxation in a fixed cell, 8 runs (8 atoms, 800 k-points, spin-polarised): from 39 s to 90 s (both of those: 4 steps) on 16 vCPUs, summing to 8.9 min."]}}